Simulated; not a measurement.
{"formula": "Mg2Ir3Sn", "space_group": "Cmmm", "property": "Mössbauer parameters", "of": {"nucleus": "119Sn"}, "method": {"name": "r²SCAN", "program": "dft", "known_error": "In our tests its isomer shifts missed 27 measured ones by 0.12 mm/s on average, and its splittings were typically a quarter off, and too large for tin(II)."}, "notes": ["The parameters are for atoms at rest. Velocities are for the γ ray of 23.87 keV. The splitting has the sign of eQVzz, for the excited level's tabulated quadrupole moment Q of −132 mb (Stone, IAEA, INDC(NDS)-0833, 2021).", "The isomer shift is against CaSnO₃ or SnO₂, from the density at the nucleus by a straight line that is fitted to the measured shifts of 27 sites. How well it ranks similar crystals hasn't been tested.", "Spin–orbit coupling is left out, which can move the gradients at and beside Ir and Sn. In our tests it moved some heavy elements' by next to nothing, and Bi's in Bi₂Se₃ by over half."], "structure": {"cell": {"a": 4.422, "b": 13.228, "c": 3.158}, "sites": [["Mg", "4i", 0, 0.3298, 0], ["Ir", "2c", 0.5, 0, 0.5], ["Ir", "4j", 0, 0.1654, 0.5], ["Sn", "2a", 0, 0, 0]], "relaxed_in": "r²SCAN", "starting_structure": "a calculated one from the Alexandria database"}, "values": {"sites": {"Sn": {"isomer_shift_mm_per_s": 1.04, "quadrupole_splitting_mm_per_s": -0.44, "Vzz_1e21_V_per_m2": 5.06, "asymmetry": 0.59, "Vzz_axis": "along c"}}}, "ground_state": {"method": "r²SCAN", "program": "dft", "energy_above_hull_meV_per_atom": 35, "magnetic_order": "none"}, "notes_on_the_results": {"notes": ["By Löwdin's projections, Sn's valence shell holds 1.30 s and 2.97 p electrons, of which the p orbital along the axis of Vzz holds 0.88 electrons, and the two across it 1.04 each on average. These counts move charge from anions to cations, so they compare only between sites with like neighbours, and to about 0.03 electron. In our tests an imbalance of under 0.2 electron followed the gradient poorly. In a few test crystals an s electron was worth about +3.6 mm/s of shift, and a p electron −0.4.", "The remaining notes are on the crystal's structure and ground state.", "The crystal lies 35 meV per atom above another structure of this formula, one built by analogy with a form of Mg₂Rh₃Sn, in space group P-3m1."]}, "run_times": {"this_property": ["r²SCAN single point with electric field gradients (6 atoms, 4,160 k-points): 15 s on 16 vCPUs (AMD EPYC).", "r²SCAN single point with electric field gradients (6 atoms, 1,950 k-points): 33 s on 4 vCPUs (AMD EPYC).", "r²SCAN single point (6 atoms, 972 k-points): 22 s on 4 vCPUs (AMD EPYC).", "Together these used 7.7 vCPU-minutes."]}}